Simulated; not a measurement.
{"formula": "Hf2Pd3", "space_group": "C2/m", "property": "optical response and colour of a metal", "method": {"name": "r²SCAN", "program": "dft", "known_error": "In our tests on 21 metals, its reflectance near 633 nm missed the measured one by 4 percentage points in the median, but by 19 to 28 in copper, TiN and AuAl₂, and in an earlier test by 38 in VN."}, "notes": ["The spectrum is that of independent particles, without local fields or spin–orbit coupling. The free electrons' damping isn't calculated, but taken as 0.1 eV. The transitions between bands are smeared by 0.1 eV, and their lifetimes, which would smooth peaks and dips, are left out.", "A reflectance is a flat surface's at normal incidence, and the colour is that of its mirror reflection in daylight. They and ε are means over polarisations. The film is free-standing and has that mean ε, and the sunlight is AM1.5G. The sphere is far smaller than the wavelength, and a value for a range is a mean over photon energy. The dip is the lowest clear local minimum from 390 to 750 nm, and its place is only rough.", "The lowest plasmon is taken as the first energy at which ε₁ rises through zero with an ε₂ under 2, or under 5 if that zero is sharp. The strongest peak of energy loss can lie far higher. Over 8 eV ε₁ often grazes zero, so the plasmon can be many eV wide, and another zero could have counted. Its energy hasn't been tested against measurement."], "caution": "The crystal's structure or ground state is in some doubt; see the notes after the results.", "structure": {"cell": {"a": 9.15, "b": 3.483, "c": 6.954, "beta": 128.06}, "sites": [["Hf", "4i", 0.2008, 0, 0.7742], ["Pd", "2a", 0, 0, 0], ["Pd", "4i", 0.4124, 0, 0.6119]], "relaxed_in": "r²SCAN", "starting_structure": "a calculated one from the Alexandria database"}, "values": {"unscreened_plasma_energy_of_free_electrons_eV": 3.88, "least_unscreened_plasma_energy_over_polarisations_eV": 3.34, "polarisation_of_plasmon_and_onset": "in the direction in which the crystal conducts best", "lowest_plasmon_eV": 12.09, "interband_onset_eV": null, "reflectance_percent": {"450 nm": 39, "550 nm": 37, "633 nm": 41, "650 nm": 41}, "permittivity_at_633_nm": {"ε1": 2.9, "ε2": 11}, "dip_in_reflectance": {"wavelength_nm": 540, "reflectance_percent": 37}, "interband_ε2": {"0.5 eV": 51, "0.75 eV": 48, "1 eV": 30, "1.25 eV": 21, "1.5 eV": 15, "2 eV": 11, "3 eV": 12, "5 eV": 13}, "colour_CIELAB": {"L*": 68, "a*": 3, "b*": -1, "C*": 3}, "sunlight_absorbed_by_an_opaque_piece_percent": 49, "daylight_through_a_10_nm_film_percent": 38, "width_of_hyperbolic_range_eV": 0.0, "absorption_of_a_small_sphere_in_water_um2_per_um3": {"400 to 700 nm": 14, "700 to 1350 nm": 7.9}, "mean_interband_ε2_from_800_to_2500_nm": 33}, "ground_state": {"method": "r²SCAN", "program": "dft", "energy_above_hull_meV_per_atom": 79, "magnetic_order": "none"}, "notes_on_the_results": {"notes": ["The free electrons' plasma energy is 3.88 eV (4.3 at 24° from a, 3.9 along b and 3.3 at 14° from c). The plasmon is given for light polarised in the direction in which the crystal conducts best. That polarisation's ε₁ first rises through zero at 1.61 eV, but with an ε₂ of 15 that is too damped to count as a plasmon. The lowest zero that is sharp, or has little loss, is the plasmon at 12.09 eV.", "Up to 8 eV, the mean ε₂ of the transitions between bands has a local peak of 15 at 3.5 eV. For light polarised in the direction in which the crystal conducts best, the ε₂ of the transitions between bands is already over 1 at 0.3 eV, the lowest energy that is looked at, so no onset is given. A clear window, in which it stays under 1 just above the plasmon, is looked for only where the plasmon lies under 5 eV.", "The absorption of a small sphere of it in water has no strong, clear peak between 0.5 and 5 eV, but rises to 39 μm² per μm³ by 5 eV. The sphere's plasmon needs ε₁ near −3.5 and a small ε₂.", "From 1.60 eV to 1.91 eV, ε₁ is negative for one polarisation and positive for another, and that is the widest of several such stretches. But to count as hyperbolic it has to be larger in size than ε₂ in both, and no such range is 0.05 eV wide. Within that stretch it comes nearest at 1.76 eV, where ε is −2.0 + 12i nearly perpendicular to the ab plane and 2.0 + 12i along b.", "The remaining notes are on the crystal's structure and ground state.", "Another structure of this formula, one built by analogy with a form of Ti₂Pd₃, in space group Cmcm, lies 78 meV per atom below the crystal."]}, "run_times": {"this_property": ["r²SCAN single point with independent-particle optics (5 atoms, 756 k-points, 106 bands, k·p interpolation between the k-points): 2.4 min on 4 vCPUs (Intel Xeon)."]}}